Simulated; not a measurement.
{"formula": "HgBeS2", "space_group": "Pna2_1", "property": "Pockels effect", "method": {"name": "r²SCAN perturbation theory for χ⁽²⁾, the Raman tensors, the Born charges and the vibrations at Γ, in a clamped cell at 0 K and at low optical frequency", "program": "The DFT code, with our own scripts for combining those by Veithen, Gonze and Ghosez's formula", "known_error": "In our tests on ten bulk crystals with gaps over 1.5 eV in r²SCAN, a main entry was typically 16% from the measured one and 0.6 to 1.3 times it, but three or four times off against films of AlN and GaN, and other entries were rougher."}, "notes": ["r is in Voigt's notation, with x, y and z along a, b and c. Symmetry gives the entries that aren't listed, and all change sign in the inverted crystal.", "Each largest value is over all polarisations of the light and directions of the field. The field's sense, which isn't given, is the one that makes r positive, and its parts' signs follow that.", "A field E changes the refractive index n by −n³rE/2.", "The tests that give the known error had no compound of Hg.", "The values leave out spin–orbit coupling.", "The remaining notes are on the crystal's structure and ground state.", "The gap in r²SCAN is typically 20 to 30% too narrow, by our tests."], "values": {"largest_r_pm_per_V": 6.07, "largest_n3r_pm_per_V": 106, "largest_n3r_over_the_permittivity_along_the_field_pm_per_V": 7.83, "of_the_largest_r": {"light_polarised": "along c", "field": "along c", "electrons_part_pm_per_V": 3.4, "ions_part_pm_per_V": 2.67, "clamped_permittivity_along_the_field": 13.5, "vibrations_that_give_most": [{"frequency_cm-1": 123, "part_pm_per_V": 2.09, "kinetic_energy": "63% on S, 24% on Hg and 13% on Be"}, {"frequency_cm-1": 44, "part_pm_per_V": 0.75, "kinetic_energy": "93% on Hg"}]}, "r_pm_per_V": {"r33": 6.07, "r23": -4.27, "r42": -2.61, "r51": -2.6, "r13": -1.51}, "electrons_parts_pm_per_V": {"r33": 3.4, "r23": -1.56, "r42": -1.57, "r51": -0.87, "r13": -0.95}, "ions_parts_pm_per_V": {"r33": 2.67, "r23": -2.71, "r42": -1.04, "r51": -1.73, "r13": -0.57}, "refractive_indices_for_light_polarised": {"along a": 2.48, "along b": 2.606, "along c": 2.592}}, "structure": {"cell": {"a": 6.446, "b": 7.65, "c": 6.249}, "sites": [["Hg", "4a", 0.0867, 0.1249, 0], ["Be", "4a", 0.0701, 0.6254, 0.0065], ["S", "4a", 0.0507, 0.5936, 0.6683], ["S", "4a", 0.1122, 0.1553, 0.5956]], "relaxed_in": "r²SCAN", "starting_structure": "a calculated one from the Alexandria database"}, "ground_state": {"method": "r²SCAN", "program": "dft", "energy_above_hull_meV_per_atom": 44, "magnetic_order": "none"}, "notes_on_the_results": {"notes": ["The electrons' response keeps r²SCAN's own gap, which is about 2.0 eV on its k-mesh, though a mesh can miss the band edges. The cell is clamped, as above its acoustic resonances, so the part that a piezoelectric strain adds is left out.", "The product n³r is largest for about the same light and field as r.", "The ratio of n³r to the clamped permittivity along the field is largest for about the same light and field as r."]}, "run_times": {"this_property": ["r²SCAN DFPT Raman tensors and χ⁽²⁾ with their ground state (16 atoms, 48 k-points, 150-point k-mesh for the density and further k-points of its own for the field's response): 6.9 min on 16 vCPUs (AMD EPYC).", "r²SCAN DFPT Γ-point phonons, permittivity and Born charges with their ground state (16 atoms, 54 k-points, further k-points of its own for the field's response): 54 s on 16 vCPUs (AMD EPYC).", "Together these used 2.1 vCPU-hours."]}}